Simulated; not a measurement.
{"formula": "Cs2NaEuCl6", "space_group": "Fm-3m", "property": "effective masses", "method": {"name": "r²SCAN+rVV10 without spin–orbit coupling or phonons, as the bare bands' conductivity masses, averaged over each edge's carriers at 300 K", "program": "The DFT code and BoltzTraP2 26.3.1"}, "notes": ["The distance to the next band is the least at one k-point, among the states within 0.1 eV of the edge.", "The masses are averaged over magnetic domains.", "A density-of-states mass is that of one band with both spins which would hold as many carriers.", "Spin–orbit coupling on its heavy atoms can change the masses markedly.", "Spin–orbit coupling splits a degenerate valence top, and in our tests on nine cubic crystals made the holes' density-of-states mass 1.8 times lighter.", "The moments are held in their order, which a real crystal may have lost at 300 K. Another order, even of nearly the same energy, can halve or double a heavy mass.", "The remaining notes are on the crystal's structure and ground state.", "r²SCAN puts Eu's filled 4f levels too high, which narrows the gap of a compound of divalent Eu or closes it, and its volume can be 5% too small. It also binds trivalent Eu too weakly, by about 0.6 eV for each Eu atom beyond its usual error, in our test against measurement.", "Beside the open 4f shell of trivalent Ce, Eu or Yb, the gap in r²SCAN+rVV10 usually opens at the 4f levels, and was 4 to 8 times too narrow in our tests on five oxides.", "r²SCAN+rVV10 can choose the wrong magnetic order, or give one to a crystal that really has none."], "caution": "Some of these results are doubtful; see the notes after them.", "values": {"electron_mass_mₑ": 6.3, "electron_density_of_states_mass_mₑ": 3.4, "effective_density_of_conduction_states_at_300_K_per_cm3": 1.6e+20, "conduction_bottom_at": "L", "distance_to_the_next_conduction_band_of_its_spin_eV": "over 5", "distance_to_the_conduction_bottom_of_the_other_spin_eV": 4.02, "hole_mass_mₑ": 3.8, "hole_density_of_states_mass_mₑ": 4.8, "effective_density_of_valence_states_at_300_K_per_cm3": 2.7e+20, "valence_top_at": "Γ", "distance_to_the_next_valence_band_of_its_spin_eV": 0.0, "distance_to_the_valence_top_of_the_other_spin_eV": 0.23}, "structure": {"cell": {"a": 10.723}, "sites": [["Cs", "8c", 0.25, 0.25, 0.25], ["Na", "4a", 0, 0, 0], ["Eu", "4b", 0.5, 0.5, 0.5], ["Cl", "24e", 0.2514, 0, 0]], "relaxed_in": "r²SCAN+rVV10", "starting_structure": "a calculated one from the Alexandria database"}, "ground_state": {"method": "r²SCAN+rVV10", "program": "dft", "energy_above_hull_meV_per_atom": 0, "magnetic_order": "ferromagnetic", "kind_of_order_is_decided_in_this_method": false}, "notes_on_the_results": {"notes": ["Electrons, whose edge lies at L: 6.33 mₑ in all directions. Their density-of-states mass, that of one band with both spins which would hold as many carriers as all their valleys do, is 3.40 mₑ. At the edge's own wavevector, the next band of its spin lies 5.29 eV higher. Among the states within 0.1 eV of the edge, that vertical distance falls to about 5.01 eV. The other spin's edge lies about 4.02 eV higher.", "Two bands of one spin meet at the valence top, to within 5 meV.", "The gap of these bands, 0.42 eV, is well under HSE06's, 2.53, so their edges may be other states than the real ones, or have other shapes.", "The remaining notes are on the crystal's structure and ground state.", "Its Eu has a moment of about 6 μB, which marks it as trivalent, or nearly so. The real trivalent ion has no moment in its ground state, since its orbital moment, which is left out here, cancels its spin. r²SCAN+rVV10 also puts its one empty majority-spin 4f level at or just above the Fermi level, which closes any real gap or makes it far too narrow.", "The magnetic order is undecided, since the lowest states are too close to rank with confidence. The spins lie 7.5 Å or more apart and hardly couple, so they would be paramagnetic at all but the lowest temperatures.", "A distortion to a lower symmetry strains the crystal by up to 0.9% and shifts atoms by up to 0.01 Å, which is averaged out in the structure that is given."], "on_the_method": {"known_error": "We have no test on magnets or on bands as narrow as its electrons' and holes', whose masses depend strongly on the functional, and whose real carriers often hop as small polarons."}}, "run_times": {"this_property": ["r²SCAN+rVV10 single point with band energies, 5 runs (10 atoms, 5×5×5 k-mesh, spin-polarised): from 10 s (bands at 32 k-points) to 39 s (bands at 320 k-points) on 16 vCPUs (Intel Xeon), summing to 1.9 min.", "BoltzTraP2, band interpolation and Boltzmann transport (10 atoms, 14 bands, 279 irreducible k-points): 9 s on 4 vCPUs (AMD EPYC).", "Together these used 30 vCPU-minutes."]}}